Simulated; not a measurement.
{"formula": "Mn2Ti3W(PO4)6", "space_group": "R3", "property": "effective masses", "method": {"name": "r²SCAN+U without spin–orbit coupling or phonons, as the bare bands' conductivity masses, averaged over each edge's carriers at 300 K", "program": "The DFT code and BoltzTraP2 26.3.1"}, "notes": ["A carrier's mass is the harmonic mean over directions.", "The distance to the next band is the least at one k-point, among the states within 0.1 eV of the edge.", "A density-of-states mass is that of one band with both spins which would hold as many carriers.", "Spin–orbit coupling on its heavy atoms can change the masses markedly.", "The moments are held in their order, which a real crystal may have lost at 300 K. Another order, even of nearly the same energy, can halve or double a heavy mass.", "Values are capped at 50 mₑ. A heavier mass is only rough, and the interpolation's noise can make it far too light.", "These masses can depend strongly on the U, and with the same U two codes differed by a quarter in one of our tests. Real carriers in such a crystal may hop as small polarons, which are left out.", "Coordinates of k are in the reciprocal axes of the conventional cell.", "The remaining notes are on the crystal's structure and ground state.", "The gap in r²SCAN+U may be too narrow, but a U on Mo or W can also open a gap in a crystal that is really a metal.", "The magnetic orders were compared without spin–orbit coupling, which is strong on W, and can change which is lowest.", "r²SCAN+U can choose the wrong magnetic order, or give one to a crystal that really has none."], "caution": "Some of these results are doubtful; see the notes after them.", "values": {"electron_mass_mₑ": "over 50", "electron_masses_by_direction_mₑ": {"in the ab plane": "over 50", "along c": 38}, "electron_density_of_states_mass_mₑ": 11, "effective_density_of_conduction_states_at_300_K_per_cm3": 9.5e+20, "conduction_bottom_at": "zone-boundary point k = (0, 0, 1.5)", "distance_to_the_next_conduction_band_of_its_spin_eV": 0.07, "distance_to_the_conduction_bottom_of_the_other_spin_eV": 0.07, "hole_mass_mₑ": "over 50", "hole_masses_by_direction_mₑ": {"in the ab plane": "over 50", "along c": "over 50"}, "hole_density_of_states_mass_mₑ": 12, "effective_density_of_valence_states_at_300_K_per_cm3": 1e+21, "valence_top_at": "zone-boundary point k = (0, 0, 1.5)", "distance_to_the_next_valence_band_of_its_spin_eV": 0.23, "distance_to_the_valence_top_of_the_other_spin_eV": 1.99}, "structure": {"cell": {"a": 8.655, "c": 21.036}, "sites": [["Mn", "3a", 0, 0, 0.0006], ["Mn", "3a", 0, 0, 0.4969], ["Ti", "3a", 0, 0, 0.1407], ["Ti", "3a", 0, 0, 0.3503], ["Ti", "3a", 0, 0, 0.645], ["W", "3a", 0, 0, 0.8589], ["P", "9b", 0.0071, 0.2964, 0.2473], ["P", "9b", 0.0397, 0.6707, 0.4149], ["O", "9b", 0.0026, 0.2032, 0.186], ["O", "9b", 0.0224, 0.1959, 0.305], ["O", "9b", 0.0072, 0.8314, 0.4151], ["O", "9b", 0.0245, 0.1959, 0.9257], ["O", "9b", 0.1349, 0.6828, 0.476], ["O", "9b", 0.1519, 0.6763, 0.3568], ["O", "9b", 0.1672, 0.6921, 0.741], ["O", "9b", 0.1708, 0.4872, 0.2443]], "relaxed_in": "r²SCAN+U (U = 1.7 eV on Mn, 1.4 eV on Ti and 3 eV on W)", "starting_structure": "a calculated one from the Materials Project"}, "ground_state": {"method": "r²SCAN+U", "program": "dft", "energy_above_hull_meV_per_atom": 15, "magnetic_order": "ferrimagnetic", "kind_of_order_is_decided_in_this_method": false}, "notes_on_the_results": {"notes": ["Electrons, whose edge lies at the zone-boundary point k = (0, 0, 1.5): 120 mₑ in the ab plane and 37.6 along c, with a harmonic mean of 70. Their density-of-states mass, that of one band with both spins which would hold as many carriers as all their valleys do, is 11.3 mₑ. At the edge's own wavevector, the next band of its spin lies 0.13 eV higher. Among the states within 0.1 eV of the edge, that vertical distance falls to about 0.07 eV. The other spin's edge lies about 0.07 eV higher.", "Holes, whose edge lies at the zone-boundary point k = (0, 0, 1.5): 210 mₑ in the ab plane and 57 along c, with a harmonic mean of 110. Their density-of-states mass, that of one band with both spins which would hold as many carriers as all their valleys do, is 12.0 mₑ. At the edge's own wavevector, the next band of its spin lies 0.25 eV lower. Among the states within 0.1 eV of the edge, that vertical distance falls to about 0.23 eV. The other spin's edge lies about 1.99 eV lower.", "The remaining notes are on the crystal's structure and ground state.", "The lowest calculated mixture of competing phases rests on the fitted energy of W, with which that metal's compounds are usually off by 0.1 eV for each of its atoms, and seldom by over 0.3. Alloys and other metal-rich compounds of W are left out in r²SCAN+U, and one of them might lower the mixture.", "The magnetic order is undecided, since the lowest states are too close to rank with confidence."], "on_the_method": {"known_error": "We have no test on magnets or on bands as narrow as its electrons' and holes', whose masses depend strongly on the functional and the U, and whose real carriers often hop as small polarons."}}, "run_times": {"this_property": ["r²SCAN+U single point with band energies, 4 runs (36 atoms, 128 k-points, spin-polarised): from 56 s (bands at 23 k-points) to 7.0 min (bands at 320 k-points) on 16 vCPUs, summing to 15 min.", "BoltzTraP2, band interpolation and Boltzmann transport (36 atoms, 15 bands, 26 irreducible k-points): 5 s on 4 vCPUs (AMD EPYC).", "Together these used 3.9 vCPU-hours."]}}